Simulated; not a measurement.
{"formula": "HfZr3Rh4", "space_group": "P4/mmm", "property": "Bader charges", "method": {"name": "r²SCAN, with Bader's analysis of the density", "program": "our DFT code", "known_error": "In our tests on over 100 crystals, our DFT code's and VASP's mean charges of an element differed by 0.01 e in the median, and by about 0.3 e at most, in perchlorates, where our DFT code's match a calculation with all the electrons."}, "notes": ["A Bader charge is not an oxidation state: in a salt it's usually smaller, and in an alloy it also counts how the atoms share the space.", "Our own script averages the atoms' charges, and gives any maximum of the density on a bond between two like atoms of a non-metal or metalloid to those atoms.", "Electrons between the atoms, as in an electride, count as an atom's unless the density has a maximum there.", "The values leave out spin–orbit coupling."], "structure": {"cell": {"a": 3.242, "c": 13.353}, "sites": [["Hf", "1a", 0, 0, 0], ["Zr", "1b", 0, 0, 0.5], ["Zr", "2g", 0, 0, 0.2494], ["Rh", "2h", 0.5, 0.5, 0.1195], ["Rh", "2h", 0.5, 0.5, 0.3735]], "relaxed_in": "r²SCAN", "starting_structure": "a calculated one from the Alexandria database"}, "values": {"mean_charges_e": {"Hf": 1.63, "Zr": 1.56, "Rh": -1.58}, "mean_basin_volumes_Å3": {"Hf": 13.1, "Zr": 13.6, "Rh": 21.6}}, "ground_state": {"method": "r²SCAN", "program": "our DFT code", "energy_above_hull_meV_per_atom": 88, "magnetic_order": "none"}, "run_times": {"this_property": ["Our DFT code, r²SCAN single point with Bader charges (8 atoms, 676 k-points): 22 s on 4 vCPUs (AMD EPYC)."]}}